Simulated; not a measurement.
{"formula": "Fr2PCl7", "space_group": "Fm-3m", "property": "spin–orbit splittings at the band edges", "method": {"name": "r²SCAN with spin–orbit coupling", "program": "dft", "known_error": "In our tests on 11 semiconductors with no atom heavier than tellurium, r²SCAN's split-off energies were typically 5% under the measured ones (in Carrier and Wei, arXiv:cond-mat/0403409), while its gaps are usually too narrow, and its spin splittings have had only one test against measurement (Sakano et al., arXiv:1205.3005)."}, "notes": ["The bands, and so the gap, were made self-consistent with spin–orbit coupling, with no atom moved.", "The crystal has an inversion, which with time reversal keeps every level twofold, so no band's spins are split.", "The remaining notes are on the crystal's structure and ground state.", "Nearly all the compounds of Fr from which the hull is built are copies of like elements' compounds, so a missing competing phase is likelier than usual.", "The gap of a halide in r²SCAN+rVV10 is typically 25 to 35% too narrow, by our tests."], "structure": {"cell": {"a": 10.503}, "sites": [["Fr", "8c", 0.25, 0.25, 0.25], ["P", "4a", 0, 0, 0], ["Cl", "4b", 0.5, 0.5, 0.5], ["Cl", "24e", 0.2088, 0, 0]], "relaxed_in": "r²SCAN+rVV10", "starting_structure": "a guess, made by putting other elements into another crystal's structure, with its cell estimated from like compounds, by learned potentials and a fit to DFT's volumes"}, "values": {"r²SCAN_gap_without_the_coupling_eV": 1.29, "r²SCAN_gap_with_the_coupling_eV": 1.26, "valence_top_at": "L", "conduction_bottom_at": "Γ", "valence_spin_splitting_meV": 0, "valence_spin_splitting_coefficient_α_eV_Å": 0, "conduction_spin_splitting_meV": 0, "conduction_spin_splitting_coefficient_α_eV_Å": 0}, "ground_state": {"method": "r²SCAN+rVV10", "program": "dft", "energy_above_hull_meV_per_atom": 25, "magnetic_order": "none"}, "notes_on_the_results": {"notes": ["Without the coupling, neither edge is a threefold level that lies clear of the other bands, so no split-off energy is given."]}, "run_times": {"this_property": ["r²SCAN single point, 2 runs (10 atoms): 3 s (3×3×3 k-mesh) and 12 s (5×5×5 k-mesh) on 4 vCPUs.", "r²SCAN single point with band energies, 2 runs (10 atoms, 3×3×3 k-mesh): 4 s (bands at 8 k-points) and 15 s (bands at 21 k-points) on 4 vCPUs.", "r²SCAN+SOC single point with band energies (10 atoms, 3×3×3 k-mesh, with a search for the band edges over many further k-points): 52 s on 16 vCPUs (Intel Xeon).", "Together these used 16 vCPU-minutes."]}}